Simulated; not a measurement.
{"formula": "NaFeP2O6F2", "space_group": "P2_1/c", "property": "band gap and magnetic moments under pressure", "method": {"name": "r²SCAN+U (U = 2.5 eV on Fe), from cells of slightly less and more volume with the shape and atoms relaxed, at 0 K", "program": "dft", "known_error": "In our tests of r²SCAN on nine mostly stiff crystals without moments, the gap's dE/d ln V was on average 1.0 eV from the measured one and its dE/dP 7 meV per GPa, though a soft crystal's error per GPa can be many times that, and those tests say nothing of a magnet's slopes."}, "notes": ["The remaining notes are on the crystal's structure and ground state.", "In our tests on oxides, the gap in r²SCAN with a U missed measured ones by 0.5 eV on average, and was about as often too wide as too narrow.", "r²SCAN+U can choose the wrong magnetic order, or give one to a crystal that really has none."], "caution": "Some of these results are doubtful; see the notes after them.", "structure": {"cell": {"a": 6.473, "b": 14.155, "c": 6.507, "beta": 95.61}, "sites": [["Na", "4e", 0.1874, 0.0788, 0.0048], ["Fe", "4e", 0.2306, 0.6077, 0.8605], ["P", "4e", 0.2545, 0.1068, 0.5228], ["P", "4e", 0.2726, 0.6541, 0.3648], ["O", "4e", 0.0836, 0.1001, 0.6649], ["O", "4e", 0.1903, 0.596, 0.5366], ["O", "4e", 0.1997, 0.7456, 0.8537], ["O", "4e", 0.2408, 0.0348, 0.349], ["O", "4e", 0.2472, 0.6004, 0.1643], ["O", "4e", 0.4638, 0.1146, 0.6457], ["F", "4e", 0.2173, 0.2025, 0.403], ["F", "4e", 0.4856, 0.1596, 0.0763]], "relaxed_in": "r²SCAN+U (U = 2.5 eV on Fe)", "starting_structure": "a calculated one from the Materials Project"}, "values": {"gap_slope_with_pressure_meV_per_GPa": null, "gap_slope_with_log_volume_eV": null, "least_direct_gap_slope_with_log_volume_eV": null, "log_moment_slope_with_log_volume": 0.0, "hydrostatic_bulk_modulus_GPa": 48.7}, "ground_state": {"method": "r²SCAN+U", "program": "dft", "energy_above_hull_meV_per_atom": 0, "band_gap_eV": 2.94, "magnetic_order": "antiferromagnetic"}, "notes_on_the_results": {"notes": ["With 2% less and more volume (steps of 0.02 in ln V), and the shape and atoms relaxed, in the same magnetic order, the pressure changes by +0.99 and −0.96 GPa, which is a bulk modulus of 48.7 GPa. Each 1% of volume changes a by 0.17%, b by 0.71% and c by 0.14%, and the angles too.", "The r²SCAN+U gap changes by +42 meV when squeezed and by −54 meV when stretched. Those make no single slope. The squeezed side alone gives a dE/d ln V of −2.10 eV and the stretched side −2.71, and neither counts as a result.", "The least direct gap changes by +44 meV when squeezed and by −56 meV when stretched. Those make no single slope. The squeezed side alone gives a dE/d ln V of −2.19 eV and the stretched side −2.82, and neither counts as a result.", "The integral of the spin density's size, which is 0.41 μB per atom, changes by 0.00% when squeezed and by +0.01% when stretched, so d ln m/d ln V is 0.00."]}, "run_times": {"this_property": ["r²SCAN+U relaxation in a fixed cell, 7 runs (96 atoms, 36 k-points, spin-polarised): from 4.5 min (3 steps) to 12 min (6 steps) on 16 vCPUs (AMD EPYC), summing to 57 min.", "r²SCAN+U single point with band energies, 3 runs (96 atoms, 36 k-points, spin-polarised): from 3.8 min (bands at 24 k-points) to 5.1 min (bands at 42 k-points) on 16 vCPUs (AMD EPYC), summing to 14 min.", "Together these used 19 vCPU-hours."]}}